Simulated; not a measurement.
{"material": "amorphous SiO₂/largely crystalline HfO₂ with an oxide layer of 75% La and 25% Rb", "family": "dipole layers between amorphous silica and largely crystalline hafnia", "design": {"dopant": "Rb", "codopant": "La", "share": 75}, "added_cations_1e14_per_cm2": {"La": 5.44, "Rb": 1.81}, "method": "Learned potentials made this structure. NEP89 quenched the two films, and PET-MAD relaxed them, and then, with every mass set to 25 u, melted the middle of the stack at 5000 K, held it at 3200 K for 4.5 ps, cooled it to 1400 K in 9 ps and then to 100 K, and relaxed it. r²SCAN at 500 eV (PAW, Γ point, dipole correction) then relaxed it for up to 12 steps, towards 0.12 eV/Å. Atoms tagged 0 stayed where the potentials put them, and those tagged 2 moved as one body. The undoped stacks' and crystalline oxides' values were calculated beforehand in the DFT code, with the same PAW files. A threshold shift is the vacuum step of a blank, which is the same stack with a layer of HfO₂, less this stack's.", "check_against_measurements": "This method missed its check: for six elements, differences between mean shifts were 0.32 V off, where 0.25 was allowed and predicting no change gives 0.44. That supports a large change's direction, and not its size. The other quantities are unchecked. No measured shift was compared for Rb.", "limits": "There is no silicon channel, gate metal or fixed charge, and the layer was put at the interface by hand. The potentials have no explicit long-range electrostatics. PET-MAD's energies favour large dipoles more than r²SCAN's do, so it probably exaggerates differences between layers. The slab's free faces can set its gap. The melt's height is fixed by an assumed volume for each oxide, which the added thickness mostly repeats.", "note": "This is one small glass. Its step scatters from glass to glass by 0.6 to 1.2 V, depending on the layer, so only the mean of many is a prediction. A state's shares are as the DFT code divides it among the atoms, and another division would give other shares.", "zero_of_the_shifts": "The blank only adds HfO₂ to HfO₂, which should shift nothing, yet its vacuum step lies 0.26 ± 0.05 V from that of the stack with no layer, for an unknown cause. So the zero of these shifts is unsure by about that much, and those from the blank were mostly more negative than the measured ones.", "threshold_shift_of_all_cells_V": {"mean": -1.153, "standard_error": 0.085, "cells": 126, "mean_from_the_stack_with_no_layer": -0.885}, "r2SCAN": {"vacuum_step_hafnia_less_silica_eV": -0.085, "slab_gap_eV": 3.629, "highest_filled_state_shares": {"O": 0.95, "Si": 0.0, "Hf": 0.04, "La": 0.0, "Rb": 0.0}, "lowest_empty_state_shares": {"O": 0.6, "Si": 0.18, "Hf": 0.02, "La": 0.17, "Rb": 0.03}, "threshold_shift_V": -1.611, "largest_force_left_eV_per_angstrom": 0.069, "dopants": {"La": {"effective_coordination_number": 5.06, "oxygen_bond_angstrom": 2.397, "share_of_its_oxygens_on_Si": 0.22, "share_of_its_oxygens_on_Hf": 0.65}, "Rb": {"effective_coordination_number": 5.4, "oxygen_bond_angstrom": 2.927, "share_of_its_oxygens_on_Si": 0.62, "share_of_its_oxygens_on_Hf": 0.31}}, "Si_O_Si_bridges": 45, "oxygens_on_one_Si": 6, "O_O_bonds": 0}, "structure_from_the_learned_potentials": {"cell_angstrom": [10.5, 10.5, 30.0], "elements": "O O O O O Si Si O O O O O O O Si O O Si O O O Si Si Si Si O O Si O O O Si O Si O O O O O O O Si O O O Si O Si O O Si Si O O Si O Si O O Si Si O O O Si O Si O O Si O Si O O O O Hf Hf O Hf Hf O O O O O O O O Hf O O Hf Hf O Hf O Hf Hf O O O Hf O Hf Hf O Hf O Hf O O O O Hf O Hf Hf O Hf O Hf O Hf O O O O O O O O O O O O O O O Hf Hf Hf O O O La O O La O Rb O La O La O O La La Rb O O", "tags": "000100001100000111100001011101001111100100100110101111101101001110011110211212212211111222212122211111211222112122121222111211122212112221212112111111111111111111", "positions_angstrom": [[8.595, 2.858, 5.479], [7.49, 2.323, 7.79], [4.572, 2.184, 8.074], [3.461, 8.672, 13.983], [8.938, 7.068, 8.731], [7.246, 3.088, 6.381], [4.482, 1.883, 6.485], [7.182, 4.684, 6.663], [7.65, 3.022, 11.956], [5.312, 9.379, 9.902], [0.291, 10.341, 8.144], [3.583, 8.041, 6.028], [9.866, 8.601, 6.438], [5.073, 6.066, 6.592], [10.054, 2.414, 6.082], [9.98, 4.683, 11.869], [1.822, 6.193, 12.189], [4.054, 2.118, 9.633], [2.963, 3.126, 10.111], [5.875, 2.416, 5.801], [7.478, 7.368, 6.629], [3.532, 6.531, 6.632], [8.811, 2.454, 8.712], [4.853, 7.981, 13.436], [6.568, 6.095, 7.166], [8.842, 3.702, 9.71], [3.457, 0.58, 10.076], [4.044, 1.792, 14.08], [2.935, 6.519, 8.152], [3.419, 5.621, 10.28], [10.207, 0.818, 5.744], [3.209, 9.513, 6.615], [3.335, 3.187, 14.476], [10.272, 8.929, 12.041], [1.21, 9.422, 12.7], [2.939, 0.714, 13.502], [9.002, 1.154, 9.641], [2.65, 5.409, 5.818], [6.499, 6.269, 8.787], [5.525, 2.36, 10.379], [4.184, 0.282, 6.24], [2.167, 3.931, 6.359], [0.882, 5.656, 9.799], [8.343, 9.506, 8.256], [10.048, 2.59, 7.692], [7.659, 6.838, 9.798], [4.746, 1.189, 15.41], [9.527, 10.202, 9.154], [7.784, 5.678, 10.948], [0.786, 3.398, 5.656], [3.197, 6.777, 11.356], [2.23, 9.778, 13.994], [10.125, 9.597, 10.533], [3.039, 8.3, 10.686], [0.432, 5.97, 11.322], [2.064, 4.099, 7.993], [3.696, 9.497, 9.728], [5.617, 7.483, 14.713], [1.741, 9.798, 6.02], [8.504, 4.253, 11.172], [8.673, 8.107, 7.462], [3.147, 9.31, 8.218], [10.137, 7.328, 11.672], [5.693, 9.04, 12.539], [6.371, 9.397, 11.131], [3.262, 2.797, 5.954], [2.335, 5.307, 9.064], [7.409, 8.228, 10.632], [6.955, 0.437, 11.471], [6.298, 1.953, 11.697], [9.16, 9.45, 13.05], [0.245, 10.005, 6.554], [3.952, 2.701, 24.454], [5.036, 6.174, 20.812], [6.348, 2.899, 17.139], [1.511, 2.7, 24.514], [8.968, 0.928, 20.301], [2.66, 4.45, 24.089], [9.16, 7.95, 22.5], [3.567, 7.954, 20.368], [0.072, 6.199, 22.99], [9.201, 9.705, 24.45], [5.0, 4.332, 18.997], [10.314, 2.633, 14.638], [2.367, 7.65, 18.517], [10.291, 9.773, 20.644], [5.038, 9.733, 20.826], [9.2, 2.704, 24.453], [6.759, 2.702, 24.507], [2.659, 0.95, 24.088], [6.44, 0.952, 22.689], [7.476, 7.891, 18.824], [7.906, 4.451, 24.081], [3.634, 4.455, 20.45], [1.51, 9.698, 24.513], [0.073, 2.702, 22.984], [9.163, 0.958, 22.496], [1.118, 2.754, 19.309], [3.652, 0.95, 20.312], [7.582, 4.464, 18.793], [5.605, 6.061, 17.165], [10.141, 1.425, 18.623], [2.659, 7.948, 24.09], [6.014, 9.523, 17.098], [1.062, 6.157, 19.129], [5.322, 6.202, 22.98], [6.436, 4.452, 22.69], [7.907, 7.951, 24.082], [10.276, 4.39, 18.818], [6.345, 2.708, 19.242], [3.912, 0.952, 22.502], [2.32, 1.254, 18.698], [6.76, 6.202, 24.506], [3.953, 9.704, 24.46], [8.939, 7.937, 20.319], [3.911, 7.956, 22.503], [6.301, 9.609, 19.173], [7.909, 0.952, 24.08], [1.188, 0.951, 22.698], [0.075, 9.699, 22.983], [10.351, 6.156, 20.818], [8.912, 4.486, 20.399], [7.806, 9.706, 20.557], [5.322, 2.702, 22.981], [10.338, 2.699, 20.886], [10.064, 5.055, 15.948], [5.058, 2.649, 20.865], [1.186, 4.452, 22.703], [1.512, 6.199, 24.521], [3.955, 6.202, 24.457], [2.559, 9.693, 20.285], [6.76, 9.702, 24.508], [7.814, 6.193, 20.628], [4.95, 7.956, 18.939], [9.157, 4.458, 22.498], [3.908, 4.456, 22.5], [9.201, 6.201, 24.461], [7.841, 2.678, 20.605], [1.188, 7.946, 22.701], [6.258, 0.931, 16.644], [5.321, 9.703, 22.984], [6.282, 6.182, 19.112], [2.47, 6.187, 20.616], [6.438, 7.953, 22.691], [5.347, 1.973, 13.007], [1.259, 4.644, 14.602], [1.582, 9.755, 15.443], [2.318, 4.402, 18.716], [4.158, 7.762, 16.55], [2.845, 5.739, 15.907], [1.191, 1.739, 11.297], [7.488, 0.913, 18.668], [8.999, 3.371, 16.799], [4.388, 6.784, 12.425], [9.006, 1.146, 13.746], [10.212, 7.688, 18.736], [2.539, 2.722, 20.758], [1.05, 9.757, 18.444], [4.257, 4.186, 16.7], [8.17, 7.615, 15.949], [5.04, 1.002, 18.788], [7.921, 1.172, 15.623]]}, "structure_after_r2SCAN": {"cell_angstrom": [10.5, 10.5, 30.0], "elements": "O O O O O Si Si O O O O O O O Si O O Si O O O Si Si Si Si O O Si O O O Si O Si O O O O O O O Si O O O Si O Si O O Si Si O O Si O Si O O Si Si O O O Si O Si O O Si O Si O O O O Hf Hf O Hf Hf O O O O O O O O Hf O O Hf Hf O Hf O Hf Hf O O O Hf O Hf Hf O Hf O Hf O O O O Hf O Hf Hf O Hf O Hf O Hf O O O O O O O O O O O O O O O Hf Hf Hf O O O La O O La O Rb O La O La O O La La Rb O O", "tags": "000100001100000111100001011101001111100100100110101111101101001110011110211212212211111222212122211111211222112122121222111211122212112221212112111111111111111111", "positions_angstrom": [[8.595, 2.858, 5.479], [7.49, 2.323, 7.79], [4.572, 2.184, 8.074], [3.467, 8.518, 13.856], [8.938, 7.068, 8.731], [7.246, 3.088, 6.381], [4.482, 1.883, 6.485], [7.182, 4.684, 6.663], [7.66, 3.003, 11.909], [5.362, 9.333, 9.775], [0.291, 10.341, 8.144], [3.583, 8.041, 6.028], [9.866, 8.601, 6.438], [5.073, 6.066, 6.592], [10.054, 2.414, 6.082], [10.005, 4.647, 11.824], [1.841, 6.194, 12.128], [4.074, 2.104, 9.635], [2.953, 3.071, 10.118], [5.875, 2.416, 5.801], [7.478, 7.368, 6.629], [3.532, 6.531, 6.632], [8.811, 2.454, 8.712], [4.903, 7.944, 13.285], [6.568, 6.095, 7.166], [8.828, 3.724, 9.674], [3.536, 0.552, 10.088], [4.048, 1.642, 13.95], [2.935, 6.519, 8.152], [3.428, 5.566, 10.253], [10.207, 0.818, 5.744], [3.209, 9.513, 6.615], [3.33, 3.04, 14.267], [10.244, 8.847, 12.008], [1.172, 9.314, 12.691], [2.952, 0.546, 13.389], [9.028, 1.163, 9.642], [2.65, 5.409, 5.818], [6.499, 6.269, 8.787], [5.555, 2.387, 10.329], [4.184, 0.282, 6.24], [2.167, 3.931, 6.359], [0.877, 5.644, 9.758], [8.343, 9.506, 8.256], [10.048, 2.59, 7.692], [7.666, 6.824, 9.796], [4.734, 1.048, 15.278], [9.527, 10.202, 9.154], [7.8, 5.671, 10.946], [0.786, 3.398, 5.656], [3.224, 6.756, 11.297], [2.258, 9.635, 13.937], [10.116, 9.588, 10.53], [3.067, 8.282, 10.643], [0.445, 5.938, 11.282], [2.064, 4.099, 7.993], [3.742, 9.478, 9.705], [5.76, 7.44, 14.486], [1.741, 9.798, 6.02], [8.513, 4.242, 11.155], [8.673, 8.107, 7.462], [3.147, 9.31, 8.218], [10.118, 7.271, 11.59], [5.604, 9.112, 12.405], [6.383, 9.398, 11.04], [3.262, 2.797, 5.954], [2.335, 5.307, 9.064], [7.424, 8.209, 10.625], [6.995, 0.422, 11.346], [6.324, 1.921, 11.628], [9.103, 9.297, 13.005], [0.245, 10.005, 6.554], [4.096, 2.48, 24.102], [5.17, 5.958, 20.477], [6.474, 2.726, 16.832], [1.654, 2.479, 24.162], [9.127, 0.704, 19.958], [2.804, 4.229, 23.737], [9.304, 7.728, 22.148], [3.696, 7.747, 20.041], [0.215, 5.978, 22.638], [9.345, 9.484, 24.098], [5.16, 4.128, 18.697], [10.405, 2.533, 14.434], [2.531, 7.446, 18.186], [10.432, 9.544, 20.303], [5.18, 9.532, 20.48], [9.344, 2.483, 24.101], [6.903, 2.481, 24.155], [2.803, 0.728, 23.736], [6.584, 0.731, 22.337], [7.635, 7.68, 18.492], [8.05, 4.23, 23.729], [3.764, 4.246, 20.118], [1.654, 9.477, 24.161], [0.217, 2.48, 22.632], [9.306, 0.737, 22.144], [1.274, 2.526, 18.952], [3.799, 0.74, 19.964], [7.735, 4.257, 18.471], [5.742, 5.85, 16.855], [10.303, 1.181, 18.286], [2.803, 7.727, 23.738], [6.153, 9.32, 16.793], [1.211, 5.955, 18.766], [5.465, 5.981, 22.628], [6.579, 4.231, 22.338], [8.05, 7.73, 23.73], [10.431, 4.168, 18.452], [6.498, 2.506, 18.945], [4.056, 0.731, 22.15], [2.502, 1.059, 18.326], [6.903, 5.981, 24.154], [4.096, 9.483, 24.108], [9.109, 7.735, 19.971], [4.055, 7.735, 22.151], [6.463, 9.386, 18.865], [8.053, 0.731, 23.728], [1.332, 0.73, 22.346], [0.219, 9.478, 22.631], [10.501, 5.939, 20.451], [9.079, 4.277, 20.06], [7.956, 9.492, 20.23], [5.466, 2.48, 22.629], [10.495, 2.483, 20.528], [10.042, 5.005, 15.646], [5.198, 2.424, 20.522], [1.33, 4.231, 22.351], [1.656, 5.978, 24.169], [4.099, 5.981, 24.105], [2.714, 9.492, 19.914], [6.904, 9.481, 24.156], [7.965, 5.98, 20.292], [5.114, 7.739, 18.641], [9.301, 4.236, 22.146], [4.052, 4.235, 22.148], [9.345, 5.98, 24.11], [8.004, 2.468, 20.271], [1.332, 7.725, 22.349], [6.336, 0.739, 16.405], [5.465, 9.482, 22.632], [6.437, 5.973, 18.808], [2.603, 5.971, 20.266], [6.581, 7.732, 22.339], [5.352, 1.857, 12.904], [1.311, 4.575, 14.414], [1.674, 9.592, 15.412], [2.478, 4.181, 18.359], [4.286, 7.58, 16.345], [2.936, 5.592, 15.676], [1.258, 1.648, 11.316], [7.632, 0.709, 18.345], [9.042, 3.258, 16.516], [4.482, 6.737, 12.271], [9.084, 1.06, 13.529], [10.376, 7.484, 18.379], [2.676, 2.504, 20.41], [1.216, 9.564, 18.036], [4.379, 3.995, 16.434], [8.294, 7.497, 15.638], [5.2, 0.804, 18.436], [7.987, 1.025, 15.348]]}, "run_times": ["melt and quench of 2 cells with the learned potential PET-MAD, 64 runs (162 atoms): 1,971 to 5,144 s each on 4 vCPUs (AMD EPYC, Intel Xeon).", "r²SCAN relaxation, 126 runs (162 atoms): 99 to 1,410 s each on 16 vCPUs (AMD EPYC, Intel Xeon).", "HSE06 single point, 4 runs (162 atoms): 381 to 1,614 s each on 16 vCPUs (AMD EPYC, Intel Xeon)."]}